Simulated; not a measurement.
{"formula": "SnCl2", "space_group": "Pnma", "property": "band gap", "method": {"name": "HSE06, without phonons or spin–orbit coupling, but for the values that name the coupling", "program": "dft", "known_error": "In our tests on 31 oxides and halides of Zn, Cd, Ga, In, Ge, Sn or Sb, HSE06's gap was nearly always narrower than the measured one, by 0.55 eV on average."}, "notes": ["HSE06's band edges were sought on its k-mesh, at points where the ground state's bands lie at or near their edges, and where its own levels pointed to a narrower gap. So a place that symmetry doesn't fix is usually taken from those bands, and is only rough.", "The change that spin–orbit coupling makes to the gap is from HSE06 made self-consistent with it.", "Coordinates of k are in the reciprocal axes of the conventional cell."], "structure": {"cell": {"a": 7.827, "b": 4.316, "c": 9.304}, "sites": [["Sn", "4c", 0.2306, 0.25, 0.0708], ["Cl", "4c", 0.0226, 0.25, 0.8479], ["Cl", "4c", 0.1431, 0.25, 0.4222]], "relaxed_in": "r²SCAN+rVV10", "starting_structure": "a calculated one from the Materials Project"}, "values": {"band_gap_eV": 3.91, "gap_type": "indirect", "valence_top_at": "near k = (0, 0.33, 0)", "conduction_bottom_at": "zone-boundary point k = (0.5, 0, 0.5)", "least_direct_gap_eV": 4.16, "least_direct_gap_at": "near k = (0.43, 0, 0.22)", "band_gap_with_spin_orbit_eV": 3.86, "least_direct_gap_with_spin_orbit_eV": 4.1}, "measured": ["Measured: band gap 3.9 eV (300 K, diffuse reflectance).", "Measured: band gap 3.9 eV."], "ground_state": {"method": "r²SCAN+rVV10", "program": "dft", "energy_above_hull_meV_per_atom": 0, "band_gap_eV": 3.37, "band_gap_with_spin_orbit_eV": 3.31, "magnetic_order": "none"}, "notes_on_the_results": {"notes": ["The remaining notes are on the crystal's structure and ground state.", "The crystal's relaxation began in space group P2_1/c with 24 atoms in the primitive cell, and ended within 0.03 Å of the higher symmetry of space group Pnma."]}, "run_times": {"this_property": ["HSE06 single point with band energies, 2 runs (12 atoms): 12 s (20 k-points, bands at 6 k-points) and 12 s (16 k-points, bands at 4 k-points) on 16 vCPUs (AMD EPYC).", "HSE06+SOC single point with band energies (12 atoms, 16 k-points, bands at 4 k-points): 82 s on 16 vCPUs (AMD EPYC).", "Together these used 28 vCPU-minutes."]}}